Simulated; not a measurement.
{"formula": "Na3Y2MoO6", "space_group": "C2/m", "property": "Bader charges", "method": {"name": "r²SCAN+U (U = 2.7 eV on Mo), with Bader's analysis of the density", "program": "our DFT code", "known_error": "In our tests on over 100 crystals, our DFT code's and VASP's mean charges of an element differed by 0.01 e in the median, and by about 0.3 e at most, in perchlorates, where our DFT code's match a calculation with all the electrons."}, "notes": ["A Bader charge is not an oxidation state: in a salt it's usually smaller, and in an alloy it also counts how the atoms share the space.", "Our own script averages the atoms' charges, and gives any maximum of the density on a bond between two like atoms of a non-metal or metalloid to those atoms.", "The remaining notes are on the crystal's structure and ground state.", "The gap in r²SCAN+U may be too narrow, but a U on Mo or W can also open a gap in a crystal that is really a metal.", "r²SCAN+U can choose the wrong magnetic order, or give one to a crystal that really has none."], "values": {"mean_charges_e": {"Na": 0.87, "Y": 2.15, "Mo": 1.84, "O": -1.46}, "mean_basin_volumes_Å3": {"Na": 8.2, "Y": 12.2, "Mo": 13.2, "O": 15.7}}, "structure": {"cell": {"a": 5.751, "b": 9.965, "c": 5.795, "beta": 109.12}, "sites": [["Na", "2a", 0, 0, 0], ["Na", "4g", 0, 0.3407, 0], ["Y", "4h", 0, 0.167, 0.5], ["Mo", "2d", 0, 0.5, 0.5], ["O", "4i", 0.2471, 0, 0.712], ["O", "8j", 0.2321, 0.3388, 0.714]], "relaxed_in": "r²SCAN+U (U = 2.7 eV on Mo)", "starting_structure": "a calculated one from the Alexandria database"}, "ground_state": {"method": "r²SCAN+U", "program": "our DFT code", "energy_above_hull_meV_per_atom": 22, "magnetic_order": "antiferromagnetic"}, "run_times": {"this_property": ["Our DFT code, r²SCAN+U single point with Bader charges (24 atoms, 147 k-points, spin-polarised): 47 s on 16 vCPUs (Intel Xeon)."]}}